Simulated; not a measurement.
{"formula": "PbMg(CO3)2", "space_group": "R-3", "property": "electric field gradients and quadrupole couplings", "method": {"name": "r²SCAN", "program": "dft", "known_error": "In our tests on 74 crystals, 83 quadrupole couplings of various elements lay typically 10% from the measured ones, and within 25% four times in five, though small ones can be far off."}, "notes": ["The gradients are for atoms at rest. Vzz is the tensor's principal value of largest size. A coupling is the size of eQVzz/h, for the isotope's tabulated quadrupole moment Q (Stone, IAEA, INDC(NDS)-0833, 2021).", "Spin–orbit coupling is left out, which can move the gradients at and beside Pb. In our tests it moved some heavy elements' by next to nothing, and Bi's in Bi₂Se₃ by over half.", "We haven't compared a gradient at Pb with measurement, so the known error doesn't cover it.", "The remaining notes are on the crystal's structure and ground state.", "The gap in r²SCAN is typically 20 to 30% too narrow, by our tests.", "With spin–orbit coupling a gap in r²SCAN is usually too narrow, so it needn't be nearer the real one than the gap without."], "caution": "Some of these results are doubtful; see the notes after them.", "values": {"sites": {"Pb": {"Vzz_1e21_V_per_m2": -5.77, "asymmetry": 0.0}, "Mg": {"Vzz_1e21_V_per_m2": 0.069, "asymmetry": 0.0, "Vzz_axis": "along c", "isotope": "25Mg", "quadrupole_coupling_size_MHz": 0.332, "highest_NQR_line_MHz": 0.1}, "C": {"Vzz_1e21_V_per_m2": 3.02, "asymmetry": 0.0}, "O": {"Vzz_1e21_V_per_m2": 12.0, "asymmetry": 0.94, "isotope": "17O", "quadrupole_coupling_size_MHz": 7.45, "highest_NQR_line_MHz": 1.99}}}, "structure": {"cell": {"a": 4.94, "c": 16.513}, "sites": [["Pb", "3a", 0, 0, 0], ["Mg", "3b", 0, 0, 0.5], ["C", "6c", 0, 0, 0.239], ["O", "18f", 0.0471, 0.4448, 0.9071]], "relaxed_in": "r²SCAN", "starting_structure": "a calculated one, made by putting other elements into a structure from the Materials Project or the Crystallography Open Database and relaxing it with the learned potential PET-OMat"}, "ground_state": {"method": "r²SCAN", "program": "dft", "energy_above_hull_meV_per_atom": 0, "magnetic_order": "none"}, "notes_on_the_results": {"notes": ["Where the asymmetry is near 1, Vzz's sign and axis say little."]}, "run_times": {"this_property": ["r²SCAN single point with electric field gradients (10 atoms, 400 k-points): 20 s on 4 vCPUs (Intel Xeon)."]}}